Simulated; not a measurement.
{"formula": "C6H16Cl4N2Pb", "space_group": "P2_1/c", "property": "electric field gradients and quadrupole couplings", "method": {"name": "r²SCAN+rVV10", "program": "dft", "known_error": "In our tests on 74 crystals, 83 quadrupole couplings of various elements lay typically 10% from the measured ones, and within 25% four times in five, though small ones can be far off."}, "notes": ["The gradients are for atoms at rest. Vzz is the tensor's principal value of largest size. A coupling is the size of eQVzz/h, for the isotope's tabulated quadrupole moment Q (Stone, IAEA, INDC(NDS)-0833, 2021). A site's number counts its element's sites in the structure's order.", "Spin–orbit coupling is left out, which can move the gradients at and beside Pb. In our tests it moved some heavy elements' by next to nothing, and Bi's in Bi₂Se₃ by over half.", "We haven't compared a gradient at Pb with measurement, so the known error doesn't cover it.", "Our tests had no ²H, and no ¹⁴N in a molecule. Where water or a CH₃, NH₃ or NH₄ group turns, a measured coupling is an average, and can be far smaller.", "The remaining notes are on the crystal's structure and ground state.", "Another structure of this formula may hold other molecules, as an isomer does, and then isn't a form of the same compound.", "Without spin–orbit coupling, the gap in r²SCAN+rVV10 of a halide of Tl or Pb is typically about 10% too narrow.", "With spin–orbit coupling a gap in r²SCAN+rVV10 is usually too narrow, so it needn't be nearer the real one than the gap without."], "caution": "Some of these results are doubtful; see the notes after them.", "values": {"sites": {"N": {"Vzz_1e21_V_per_m2": 2.05, "asymmetry": 0.25, "isotope": "14N", "quadrupole_coupling_size_MHz": 1.01, "highest_NQR_line_MHz": 0.825}, "H1": {"Vzz_1e21_V_per_m2": 2.93, "asymmetry": 0.03, "isotope": "2H", "quadrupole_coupling_size_MHz": 0.202, "highest_NQR_line_MHz": 0.153}, "H2": {"Vzz_1e21_V_per_m2": 2.76, "asymmetry": 0.03, "isotope": "2H", "quadrupole_coupling_size_MHz": 0.191, "highest_NQR_line_MHz": 0.145}, "H3": {"Vzz_1e21_V_per_m2": 2.55, "asymmetry": 0.04, "isotope": "2H", "quadrupole_coupling_size_MHz": 0.176, "highest_NQR_line_MHz": 0.134}, "H4": {"Vzz_1e21_V_per_m2": 2.78, "asymmetry": 0.13, "isotope": "2H", "quadrupole_coupling_size_MHz": 0.192, "highest_NQR_line_MHz": 0.151}, "H5": {"Vzz_1e21_V_per_m2": 2.86, "asymmetry": 0.07, "isotope": "2H", "quadrupole_coupling_size_MHz": 0.197, "highest_NQR_line_MHz": 0.151}, "H6": {"Vzz_1e21_V_per_m2": 2.94, "asymmetry": 0.06, "isotope": "2H", "quadrupole_coupling_size_MHz": 0.203, "highest_NQR_line_MHz": 0.156}, "H7": {"Vzz_1e21_V_per_m2": 2.89, "asymmetry": 0.07, "isotope": "2H", "quadrupole_coupling_size_MHz": 0.2, "highest_NQR_line_MHz": 0.153}, "H8": {"Vzz_1e21_V_per_m2": 2.88, "asymmetry": 0.07, "isotope": "2H", "quadrupole_coupling_size_MHz": 0.199, "highest_NQR_line_MHz": 0.152}, "Pb": {"Vzz_1e21_V_per_m2": -6.74, "asymmetry": 0.62}, "C1": {"Vzz_1e21_V_per_m2": 4.02, "asymmetry": 0.56}, "C2": {"Vzz_1e21_V_per_m2": 1.82, "asymmetry": 0.12}, "C3": {"Vzz_1e21_V_per_m2": 1.85, "asymmetry": 0.12}, "Cl1": {"Vzz_1e21_V_per_m2": 7.07, "asymmetry": 0.39, "Vzz_axis": "at 69° to the line to its nearest atom, an H", "isotope": "35Cl", "quadrupole_coupling_size_MHz": 14.0, "highest_NQR_line_MHz": 7.15}, "Cl2": {"Vzz_1e21_V_per_m2": 3.28, "asymmetry": 0.83, "Vzz_axis": "at 78° to the line to its nearest atom, an H", "isotope": "35Cl", "quadrupole_coupling_size_MHz": 6.48, "highest_NQR_line_MHz": 3.59}}}, "structure": {"cell": {"a": 12.138, "b": 7.413, "c": 8.038, "beta": 110.24}, "sites": [["N", "4e", 0.2145, 0.0073, 0.5352], ["H", "4e", 0.1414, 0.5495, 0.0513], ["H", "4e", 0.2041, 0.4837, 0.9023], ["H", "4e", 0.2211, 0.1391, 0.5822], ["H", "4e", 0.3131, 0.7362, 0.0892], ["H", "4e", 0.3466, 0.0551, 0.8792], ["H", "4e", 0.4227, 0.6613, 0.4092], ["H", "4e", 0.4307, 0.1425, 0.6457], ["H", "4e", 0.489, 0.0707, 0.3239], ["Pb", "2a", 0, 0, 0], ["C", "4e", 0.3203, 0.5966, 0.1312], ["C", "4e", 0.3831, 0.5507, 0.3209], ["C", "4e", 0.4347, 0.001, 0.6816], ["Cl", "4e", 0.0467, 0.6824, 0.2158], ["Cl", "4e", 0.2444, 0.0859, 0.1642]], "relaxed_in": "r²SCAN+rVV10", "starting_structure": "a measured one from the Crystallography Open Database"}, "ground_state": {"method": "r²SCAN+rVV10", "program": "dft", "energy_above_hull_meV_per_atom": 142, "magnetic_order": "none"}, "notes_on_the_results": {"notes": ["By Löwdin's projections, Cl1's p orbital along the axis of Vzz holds 1.74 electrons, and the two across it 1.92 each on average; Cl2's p orbital along the axis of Vzz holds 1.82 electrons, and the two across it 1.90 each on average. These counts move charge from anions to cations, so they compare only between sites with like neighbours, and to about 0.03 electron. In our tests an imbalance of under 0.2 electron followed the gradient poorly.", "Where the asymmetry is near 1, Vzz's sign and axis say little.", "The remaining notes are on the crystal's structure and ground state.", "Another structure of this formula, in space group P2_12_12_1, lies 61 meV per atom below the crystal."]}, "run_times": {"this_property": ["r²SCAN+rVV10 single point with electric field gradients (58 atoms, 75 k-points): 15 s on 16 vCPUs (AMD EPYC).", "r²SCAN+rVV10 single point (58 atoms, 75 k-points): 32 s on 16 vCPUs (AMD EPYC).", "Together these used 13 vCPU-minutes."]}}